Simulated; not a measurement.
{"formula": "Sm2Te5", "space_group": "Cmcm", "property": "one free layer's structure and bands, and the energy to peel it off the crystal", "method": {"name": "r²SCAN+rVV10", "program": "our DFT code", "known_error": "In our tests its exfoliation energies lay within the wide scatter of measurements for three crystals and 35% under the one measurement for a fourth, and of gapless layers only graphene has been compared, whose work function it put 0.3 eV too low."}, "notes": ["The layer's values leave out spin–orbit coupling.", "The shortest contact between the crystal's layers is Te–Te.", "The layer was relaxed with about 14 Å of vacuum between its images, keeping its symmetry, and wasn't tested for distortions or unstable vibrations. Its cell is converged to about 0.3% by its stress, with any steps made between relaxations in fixed cells.", "The space group and the ground state are the bulk crystal's, as are the sizes of the errors in the later notes, though their warnings about the method hold for the layer too.", "The remaining notes are on the crystal's structure and ground state.", "Sm is calculated as trivalent, with its 4f electrons held in the core, so their moment and levels are left out. Its PAW file is pslibrary's, regenerated with an added f projector that was set by agreement with VASP.", "The ground state's values with spin–orbit coupling are our DFT code's without it, plus the changes that VASP finds in r²SCAN, since our DFT code can't add it with our PAW files that hold 4f electrons in the core."], "structure": {"free_layer": {"layer_group_in_its_standard_setting": "pmmn", "cell": {"a": 4.364, "b": 4.41, "gamma": 90.0}, "columns": ["element", "x", "y", "height_Å"], "atoms": [["Sm", 0.25, 0.25, -6.675], ["Sm", 0.75, 0.75, -2.52], ["Sm", 0.25, 0.25, 2.52], ["Sm", 0.75, 0.75, 6.675], ["Te", 0.75, 0.25, -9.167], ["Te", 0.25, 0.75, -9.162], ["Te", 0.75, 0.75, -5.714], ["Te", 0.25, 0.25, -3.39], ["Te", 0.75, 0.25, -0.003], ["Te", 0.25, 0.75, 0.003], ["Te", 0.75, 0.75, 3.39], ["Te", 0.25, 0.25, 5.714], ["Te", 0.75, 0.25, 9.162], ["Te", 0.25, 0.75, 9.167]], "relaxed_in": "r²SCAN+rVV10"}, "bulk_crystal": {"cell": {"a": 4.41, "b": 44.126, "c": 4.364}, "sites": [["Sm", "4c", 0, 0.0989, 0.25], ["Sm", "4c", 0, 0.3069, 0.25], ["Te", "4c", 0, 0.1733, 0.25], ["Te", "4c", 0, 0.3793, 0.25], ["Te", "4c", 0, 0.5426, 0.25], ["Te", "4c", 0, 0.7501, 0.25], ["Te", "4c", 0, 0.9576, 0.25]], "relaxed_in": "r²SCAN+rVV10", "starting_structure": "a calculated one from the Materials Project"}}, "values": {"exfoliation_energy_meV_per_Å2": 22.9, "exfoliation_energy_meV_per_atom": 31, "layer_band_gap_eV": 0.0, "layer_states_at_fermi_level_per_eV_per_atom": 0.17, "layer_work_function_eV": 4.98, "layer_magnetic_order_without_4f_moments": "none", "layer_thickness_between_outermost_nuclei_Å": 18.33, "layer_strain_when_freed_percent": 0.0, "layer_spacing_in_the_crystal_Å": 22.06, "shortest_contact_between_layers_Å": 4.33}, "ground_state": {"method": "r²SCAN+rVV10", "program": "our DFT code", "energy_above_hull_meV_per_atom": 1, "magnetic_order_without_4f_moments": "none"}, "run_times": {"this_property": ["Our DFT code, r²SCAN+rVV10 single point, 9 runs (14 atoms): from 18 s (169 k-points, cell with vacuum) to 66 s (507 k-points) on 16 vCPUs (AMD EPYC), summing to 5.9 min.", "Our DFT code, r²SCAN+rVV10 relaxation in a fixed cell, 3 runs (14 atoms, 169 k-points, cell with vacuum): from 28 s (4 steps) to 32 s (5 steps) on 16 vCPUs (AMD EPYC), summing to 91 s.", "Our DFT code, r²SCAN+rVV10 single point with band energies (14 atoms, 169 k-points, bands at 128 k-points, cell with vacuum): 39 s on 16 vCPUs (AMD EPYC).", "Together these used 2.1 vCPU-hours."]}}